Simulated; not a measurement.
{"formula": "InTaF6", "space_group": "Fm-3m", "property": "surface energy and band edges", "of": {"face": "(1 1 1)", "termination": "half a plane of In, with 3 F at 1.60 Å beneath it as cut"}, "method": {"name": "r²SCAN on a slab", "program": "dft"}, "notes": ["The cut leaves half of one plane on each side, and a face that ends in a whole plane can have very different values.", "The cut breaks 7.9 In–F (2.78 Å) bonds per nm², for the two new faces together.", "The slab is bare and stoichiometric. A learned potential (PET-OMat) chose its cut and starting positions, from which r²SCAN relaxed it.", "The values leave out spin–orbit coupling.", "The remaining notes are on the crystal's structure and ground state.", "The gap of a halide in r²SCAN is typically 25 to 35% too narrow, by our tests.", "With spin–orbit coupling a gap in r²SCAN is usually too narrow, so it needn't be nearer the real one than the gap without."], "caution": "Some of these results are doubtful; see the notes after them.", "values": {"surface_energy_J_per_m2": null, "ionisation_energy_eV": null, "electron_affinity_eV": null}, "structure": {"cell": {"a": 9.369}, "sites": [["In", "4a", 0, 0, 0], ["Ta", "4b", 0.5, 0.5, 0.5], ["F", "24e", 0.2964, 0, 0]], "relaxed_in": "r²SCAN", "starting_structure": "a calculated one, made by putting other elements into a structure from the Materials Project or the Crystallography Open Database and relaxing it with the learned potential PET-OMat", "slab": {"atoms": 48, "thickness_A": 16.2, "surface_cell": {"a": 6.62, "b": 11.47, "gamma": 90.0}}}, "ground_state": {"method": "r²SCAN", "program": "dft", "energy_above_hull_meV_per_atom": 27, "magnetic_order": "none"}, "notes_on_the_results": {"notes": ["More than 3.5 Å below the face, neighbouring atoms move 1.8 Å against each other as the slab relaxes, so it may no longer be a piece of this crystal. So its figures are unreliable, and none is given as a value.", "The remaining notes are on the crystal's structure and ground state.", "The crystal lies 27 meV per atom above another structure of this formula, one built by analogy with a form of InTaCl₆, in space group P1."], "on_the_method": {"known_error": "None applies, since it gives no value."}}, "run_times": {"this_property": ["The learned potential PET-OMat, first guess at the structure, which DFT may not use (8 atoms): 9 s on 4 vCPUs (AMD EPYC).", "The learned potential PET-OMat, screening and relaxations of candidate slabs, 3 runs (at most 128 atoms): from 1.9 min (1 face) to 9.3 min (9 faces) on 16 vCPUs (AMD EPYC), summing to 15 min.", "r²SCAN relaxation in a fixed cell, 5 runs (cell with vacuum): from 10 s (24 atoms, 9 k-points, 5 steps) to 74 s (48 atoms, 6 k-points, 15 steps) on 16 vCPUs (AMD EPYC), summing to 2.6 min.", "r²SCAN single point, 7 runs: from 9 s (8 atoms, 96 k-points) to 45 s (32 atoms, 12 k-points, cell with vacuum) on 4 vCPUs (AMD EPYC), summing to 2.2 min.", "r²SCAN single point, 3 runs (cell with vacuum): from 18 s (48 atoms, 8 k-points) to 22 s (48 atoms, 12 k-points) on 16 vCPUs, summing to 62 s.", "r²SCAN single point with band energies, 2 runs (cell with vacuum): 20 s (40 atoms, 16 k-points, bands at 10 k-points) and 30 s (48 atoms, 12 k-points, bands at 14 k-points) on 16 vCPUs (AMD EPYC).", "r²SCAN single point with band energies, 2 runs (8 atoms, bands at 1 k-point): 5 s (3×3×3 k-mesh) and 6 s (4×4×4 k-mesh) on 4 vCPUs (AMD EPYC).", "HSE06 single point with band energies (8 atoms, 3×3×3 k-mesh, bands at 1 k-point): 6 s on 16 vCPUs (AMD EPYC).", "HSE06 single point, 2 runs (4 k-points, cell with vacuum): 15 s (24 atoms) and 36 s (32 atoms) on 16 vCPUs (AMD EPYC).", "Together these used 5.6 vCPU-hours.", "These runs were for 3 cuts of its faces together."]}}